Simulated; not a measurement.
{"formula": "ZnVMoO4", "space_group": "C2/c", "property": "electronic permittivity and Born charges", "method": {"name": "HSE06 perturbation theory, with the ions held, on the structure from r²SCAN+U (U = 1 eV on V and 2.7 eV on Mo), in its magnetic order", "program": "dft", "known_error": "In our tests of HSE06 on 15 magnetic insulators, beside four in which it gave no value or didn't finish, the electronic permittivity was typically 6% from the measured one, and no crystal's mean error was much over 10%, except in two compounds of Eu, whose values were 20 and 51% too high, but no tested crystal had a moment on a 4d or 5d metal."}, "notes": ["The indices and the reflectance, at normal incidence, hold well below the gap and above the vibrations, and the polarisability is by Clausius and Mossotti's relation. A single permittivity is a mean over directions, and the single index and the reflectance follow from the mean electronic permittivity. The principal indices are listed lowest first, and the birefringence is their spread.", "Tensors have x along a and y in the plane of a and b, and a Born tensor is that of the atom at its site's listed position, with a row for each direction of the field. An element's sites are numbered in the structure's order.", "The structure's stability wasn't tested in HSE06.", "The remaining notes are on the crystal's structure and ground state.", "The gap in r²SCAN+U may be too narrow, but a U on Mo or W can also open a gap in a crystal that is really a metal.", "r²SCAN+U can choose the wrong magnetic order, or give one to a crystal that really has none.", "With a U, an order of the d orbitals can distort a crystal far more than it really does."], "caution": "Some of these results are doubtful; see the notes after them.", "structure": {"cell": {"a": 8.543, "b": 8.617, "c": 6.031, "beta": 134.48}, "sites": [["Zn", "4e", 0, 0.3756, 0.25], ["V", "4c", 0.25, 0.25, 0], ["Mo", "4a", 0, 0, 0], ["O", "8f", 0.0071, 0.2463, 0.9855], ["O", "8f", 0.2447, 0.0164, 0.9933]], "relaxed_in": "r²SCAN+U (U = 1 eV on V and 2.7 eV on Mo)", "starting_structure": "a calculated one from the Alexandria database"}, "values": {"electronic_permittivity": 5.24, "refractive_index": 2.29, "principal_refractive_indices": [2.16, 2.279, 2.421], "birefringence": 0.261, "reflectance_below_the_gap": 0.154, "electronic_polarisability_Å3_per_formula_unit": 11.1, "electronic_permittivity_tensor": [[5.49, 0, -0.56], [0, 5.19, 0], [-0.56, 0, 5.04]], "born_charges_e": [{"site": "Zn", "mean": 2.38, "tensor": [[2.4, 0, 0.04], [0, 2.42, 0], [0.03, 0, 2.32]]}, {"site": "V", "mean": 3.68, "tensor": [[4.17, 1.23, 0.27], [1.34, 4.14, 0.46], [0.48, 0.6, 2.75]]}, {"site": "Mo", "mean": 2.63, "tensor": [[2.44, 0.12, -0.68], [0, 2.47, -0.5], [-0.52, -0.45, 2.97]]}, {"site": "O1", "mean": -2.17, "tensor": [[-2.12, -0.24, 0.09], [0.12, -2.5, 0.08], [-0.01, -0.01, -1.89]]}, {"site": "O2", "mean": -2.17, "tensor": [[-2.39, 0.12, 0.09], [-0.23, -2.0, 0.03], [0.02, -0.03, -2.13]]}]}, "ground_state": {"method": "r²SCAN+U", "program": "dft", "energy_above_hull_meV_per_atom": 7, "magnetic_order": "antiferromagnetic"}, "notes_on_the_results": {"notes": ["Where the gap without exact exchange is narrow or closed, as it is here, HSE06's electronic permittivity can be far off.", "The remaining notes are on the crystal's structure and ground state.", "The crystal's structure is within 0.1 Å of space group Imma.", "The crystal's relaxation began in space group Imma with 14 atoms in the primitive cell, and didn't keep that symmetry.", "A U works against bonds between atoms of Mo or W, and favours moments in their place. In this crystal, atoms of Mo or W have moments, and their polyhedra share edges or faces. Not all such neighbours really bond. But if these do, their moments, their couplings and the gap may be false, and a form with shorter bonds may be more stable. An oxide may also seem much more stable than it is: of 36 with such moments, the U lowered the energy above the hull in 28, and by over 100 meV per atom in 11."]}, "run_times": {"this_property": ["HSE06 single point (14 atoms, 48 k-points, spin-polarised): 3.2 min on 16 vCPUs (AMD EPYC).", "HSE06 DFPT permittivity and Born charges with their ground state (14 atoms, 48 k-points, further k-points of its own for the field's response, spin-polarised): 21 min on 32 vCPUs (Intel Xeon).", "Together these used 12 vCPU-hours."]}}